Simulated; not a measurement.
{"formula": "PtSb2", "space_group": "Pa-3", "property": "relaxed structure and ground state", "method": {"name": "r²SCAN", "program": "VASP 6.6.1", "in_general": "The crystal is relaxed with density functional theory in VASP, a plane-wave PAW code, using r²SCAN, a meta-GGA functional, with spin. DFT starts from a learned potential's guess (PET-MAD or PET-OMat) where that lies near the starting structure, and from the starting structure too where the guess goes far. A few collinear magnetic orders are tried wherever a moment survives, and the relaxation keeps the starting symmetry unless such an order lowers it. All this is at 0 K, for perfectly ordered crystals, without zero-point energy, spin–orbit coupling, a Hubbard U or long-range dispersion forces. VASP gives the energies, forces and stresses, and our own optimiser moves the atoms and the cell, with the stress corrected for the finite cutoff."}, "structure": {"cell": {"a": 6.506}, "sites": [["Pt", "4a", 0, 0, 0], ["Sb", "8c", 0.3753, 0.3753, 0.3753]], "relaxed_in": "r²SCAN", "starting_structure": "a measured one from the Crystallography Open Database", "before_relaxation": {"space_group": "Pa-3", "cell": {"a": 6.442}, "sites": [["Pt", "4a", 0, 0, 0], ["Sb", "8c", 0.3753, 0.3753, 0.3753]]}}, "values": {"volume_Å3_per_atom": 22.95, "density_g_per_cm3": 10.58, "formation_energy_eV_per_atom": -0.527, "cohesive_energy_eV_per_atom": 4.1, "band_gap_eV": 0.0, "magnetic_order": "none"}, "measured": ["Measured at an unlisted temperature: a = 6.442 Å (Zeitschrift für anorganische und allgemeine Chemie, 1994; COD 9012348). The relaxed volume is 3.0% larger. In the measured cell, the relaxed fractional coordinates put every atom within 0.01 Å of its measured place."], "notes_on_the_results": {"notes": ["Relaxed PtSb₂: space group Pa-3, 12 atoms in the primitive cell, 22.95 Å³ per atom, 10.58 g/cm³", "Neighbours: Pt has 6 Sb at 2.70 Å [octahedron, angles 85 to 95°]. Sb has 3 Pt at 2.70 Å and 1 Sb at 2.81 Å.", "Formation energy: −0.527 eV per atom, from fcc Pt (space group Fm-3m) and rhombohedral Sb (space group R-3m).", "Magnetism: no moments. No lower state came from starting with parallel spins.", "Band gap (r²SCAN): none, as the valence and conduction bands overlap, by at least 0.04 eV. The density of states at the Fermi level, averaged over about 0.1 eV, is 0.05 per eV per atom."]}, "run_times": {"this_calculation": ["VASP, r²SCAN single point, 3 runs (12 atoms, light settings): from 3.4 min (3×3×3 k-mesh, spin-polarised) to 8.0 min (5×5×5 k-mesh, spin-polarised) on 4 vCPUs (AMD EPYC), summing to 15 min.", "VASP, r²SCAN single point (12 atoms, 250 k-points): 7.0 min on 16 vCPUs (AMD EPYC).", "The learned potential PET-OMat, finite-difference Hessian to precondition DFT's relaxation (12 atoms): 8 s on 4 vCPUs (AMD EPYC).", "VASP, r²SCAN relaxation (12 atoms, 5×5×5 k-mesh, 2 steps): 2.4 min on 16 vCPUs (AMD EPYC).", "VASP, r²SCAN single point with band energies (12 atoms, 250 k-points, bands at 146 k-points): 14 min on 16 vCPUs (AMD EPYC).", "Together these used 7.4 vCPU-hours."]}}